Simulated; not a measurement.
{"formula": "CsPaSe2Cl", "space_group": "P2_1/m", "property": "effective masses", "method": {"name": "r²SCAN+rVV10 without spin–orbit coupling or phonons, as the bare bands' conductivity masses, averaged over each edge's carriers at 300 K", "program": "The DFT code and BoltzTraP2 26.3.1"}, "notes": ["A carrier's mass is the harmonic mean over directions.", "The distance to the next band is the least at one k-point, among the states within 0.1 eV of the edge.", "The masses are averaged over magnetic domains.", "The moments are held in their order, which a real crystal may have lost at 300 K. Another order, even of nearly the same energy, can halve or double a heavy mass.", "Values are capped at 50 mₑ. A heavier mass is only rough, and the interpolation's noise can make it far too light.", "In reality an actinide's 5f bands are much changed by spin–orbit coupling and by correlation, which are left out, so the figures for any edge that is made of them are only a rough guide.", "The remaining notes are on the crystal's structure and ground state.", "Few compounds of Pa have been made, so a missing competing phase is likelier than usual.", "A partly filled 5f shell has several states in r²SCAN, and a calculation can end in one that is up to 0.1 eV per atom above the lowest, with another gap and another ranking of the magnetic orders.", "r²SCAN puts the filled 5f levels of protactinium too high and the empty ones too low, so the real gap may be much wider than r²SCAN's.", "With spin–orbit coupling a gap in r²SCAN+rVV10 is usually too narrow, so it needn't be nearer the real one than the gap without.", "r²SCAN+rVV10 can choose the wrong magnetic order, or give one to a crystal that really has none."], "caution": "Some of these results are doubtful; see the notes after them.", "values": {"electron_mass_mₑ": 26, "electron_masses_by_direction_mₑ": {"along b": 9.5, "at 6° from a": "over 50", "at 6° from the normal to the ab plane": "over 50"}, "electron_density_of_states_mass_mₑ": 11, "effective_density_of_conduction_states_at_300_K_per_cm3": 8.8e+20, "distance_to_the_next_conduction_band_of_its_spin_eV": 0.06, "hole_mass_mₑ": "over 50", "hole_masses_by_direction_mₑ": {"along a": "over 50", "along b": "over 50", "normal to the ab plane": "over 50"}, "hole_density_of_states_mass_mₑ": 20, "effective_density_of_valence_states_at_300_K_per_cm3": 2.3e+21, "distance_to_the_next_valence_band_of_its_spin_eV": 0.07}, "structure": {"cell": {"a": 9.139, "b": 4.256, "c": 9.489, "beta": 102.68}, "sites": [["Cs", "2e", 0.1799, 0.25, 0.2899], ["Pa", "2e", 0.6794, 0.25, 0.1424], ["Se", "2e", 0.1338, 0.25, 0.8967], ["Se", "2e", 0.5342, 0.25, 0.8349], ["Cl", "2e", 0.7939, 0.25, 0.4251]], "relaxed_in": "r²SCAN+rVV10", "starting_structure": "a calculated one from the Alexandria database"}, "ground_state": {"method": "r²SCAN+rVV10", "program": "dft", "energy_above_hull_meV_per_atom": 45, "magnetic_order": "antiferromagnetic", "kind_of_order_is_decided_in_this_method": false}, "notes_on_the_results": {"notes": ["Electrons: 9.50 mₑ along b, 100 at 6° from a and 410 at 6° from the normal to the ab plane, with a harmonic mean of 25.6. Their density-of-states mass, with all bands and valleys, is 10.7 mₑ. At the edge's own wavevector, the next band of its spin lies 0.11 eV higher. Among the states within 0.1 eV of the edge, that vertical distance falls to about 0.06 eV.", "Holes: 160 mₑ along a, 2100 along b and 14000 normal to the ab plane, with a harmonic mean of 440. Their density-of-states mass, with all bands and valleys, is 20.1 mₑ. At the edge's own wavevector, the next band of its spin lies 0.07 eV lower. Among the states within 0.1 eV of the edge, that vertical distance is no smaller.", "The gap of these bands, 0.76 eV, is well under HSE06's, 2.36, so their edges may be other states than the real ones, or have other shapes.", "The magnetic cell is twice as large as the crystal's primitive cell. That folds the bands, so the next band can be the same one, brought from another wavevector.", "The remaining notes are on the crystal's structure and ground state.", "The crystal's relaxation moved far from the starting structure.", "The ground state's moments on protactinium are the spins alone, without the orbital moments that spin–orbit coupling brings. The real moments on protactinium, and their order, may be quite different, or they may vanish.", "The magnetic order is undecided, since the lowest states are too close to rank with confidence.", "The gap depends on the order: in r²SCAN+rVV10 and on the same k-points, another state, with a net moment of 1.0 μB per formula unit, has a gap that is 0.11 eV narrower."], "on_the_method": {"known_error": "We have no test on magnets or on bands as narrow as its electrons' and holes', whose masses depend strongly on the functional, and whose real carriers often hop as small polarons."}}, "run_times": {"this_property": ["r²SCAN+rVV10 single point with band energies, 5 runs (20 atoms, 60 k-points, spin-polarised): from 1.8 min to 7.1 min (both of those: bands at 320 k-points) on 16 vCPUs, summing to 18 min.", "BoltzTraP2, band interpolation and Boltzmann transport (20 atoms, 20 bands, 285 irreducible k-points): 5 s on 4 vCPUs (AMD EPYC).", "Together these used 4.7 vCPU-hours."]}}